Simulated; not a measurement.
{"formula": "MnVO4", "space_group": "Imma", "property": "phonon spectrum", "method": {"name": "harmonic phonons by finite displacements in r²SCAN+U", "program": "The DFT code for the forces and phonopy 4.13 for the interpolation, with our own scripts for the force constants and sums", "known_error": "In our tests of r²SCAN on magnetic insulators, mostly with a U, the highest optical frequency at Γ, without any longitudinal shift, was typically 1% from the measured one and at worst 35% (17 crystals), and the entropy, which lacks the spins' part, up to 22% too low (4)."}, "notes": ["The force constants are from frozen waves at 6 distinct wavevectors, on a superlattice that is at least 11 Å across.", "Its magnetic state has less symmetry than its space group, as has any distortion that comes with it, which can split modes, and where it makes two kinds of one named point, the softer is listed.", "The LO–TO splitting is from Born charges and ε∞ found by perturbation theory with PBEsol+U, on the crystal as relaxed in PBEsol+U, with a U of 3.9 eV on Mn and 2.4 eV on V, so the longitudinal modes and the highest frequency are less sure than the rest.", "The optical frequencies at Γ are without the shift of the longitudinal modes.", "The sums over the modes are given whether or not the crystal survives to each temperature, and leave out anharmonicity, thermal expansion and the spins' part.", "An instability between the calculated wavevectors could be missed, as could a weak one to a uniform strain.", "The Debye temperature is that of a Debye spectrum with the same mean frequency, and can lie far from the usual one, which rests on the sound waves.", "The dispersion's lines are in the reciprocal axes of the conventional cell, and run from Γ up to the wave that doubles the primitive cell. A point with * is interpolated, which is least sure for the lowest branches, and can make a real mode imaginary. At ζ = 0 the longitudinal modes have their shift for that direction. The moments make some equivalent directions unlike. Each line is only one of those, and its indices don't say which.", "Wavevectors q are in the reciprocal axes of the conventional cell.", "The remaining notes are on the crystal's structure and ground state.", "In our tests on oxides, the gap in r²SCAN with a U missed measured ones by 0.5 eV on average, and was about as often too wide as too narrow.", "r²SCAN+U can choose the wrong magnetic order, or give one to a crystal that really has none."], "values": {"has_imaginary_modes": false, "highest_frequency_cm-1": 906, "optical_frequencies_at_gamma_cm-1": [82, 122, 191, 204, 205, 214, 219, 250, 264, 275, 297, 301, 315, 323, 328, 394, 401, 411, 423, 425, 437, 468, 494, 553, 559, 595, 599, 669, 724, 734, 825, 863, 885], "highest_longitudinal_frequency_at_gamma_cm-1": 904, "frequencies_at_zone_boundary_cm-1": {"q = (0, 0, 1)": [75, 86, 129, 142, 177, 196, 196, 205, 230, 241, 252, 269, 292, 293, 310, 321, 323, 331, 353, 416, 418, 419, 433, 451, 468, 490, 541, 559, 569, 598, 686, 723, 777, 824, 880, 892], "q = (1/2, 0, 1/2)": [113, 128, 149, 156, 179, 186, 197, 210, 212, 219, 272, 278, 280, 287, 318, 342, 346, 352, 355, 376, 385, 392, 422, 443, 513, 514, 548, 550, 592, 632, 685, 720, 816, 816, 866, 891], "q = (0, 1/2, 1/2)": [115, 126, 130, 140, 148, 170, 206, 218, 220, 224, 230, 252, 267, 291, 301, 308, 312, 331, 398, 400, 425, 434, 435, 469, 469, 540, 559, 584, 585, 614, 722, 741, 755, 827, 865, 890], "q = (1/2, 1/2, 0)": [121, 121, 161, 161, 181, 181, 195, 195, 228, 228, 267, 267, 307, 307, 328, 328, 344, 344, 368, 368, 380, 380, 420, 420, 513, 513, 587, 587, 645, 645, 670, 670, 825, 825, 880, 880]}, "dispersion_cm-1": {"(ζ, 0, 0)": {"ζ = 0": [0, 0, 0, 122, 150, 204, 204, 205, 214, 250, 264, 270, 275, 297, 301, 315, 323, 328, 394, 401, 411, 423, 425, 437, 468, 494, 553, 595, 599, 612, 669, 724, 825, 863, 880, 885], "ζ = 1/2*": [97, 130, 146, 157, 186, 187, 191, 212, 214, 232, 267, 268, 272, 285, 325, 336, 339, 360, 366, 379, 379, 393, 419, 439, 509, 516, 550, 551, 606, 615, 698, 700, 822, 825, 867, 901], "ζ = 1": [75, 86, 129, 142, 177, 196, 196, 205, 230, 241, 252, 269, 292, 293, 310, 321, 323, 331, 353, 416, 418, 419, 433, 451, 468, 490, 541, 559, 569, 598, 686, 723, 777, 824, 880, 892]}, "(0, ζ, 0)": {"ζ = 0": [0, 0, 0, 82, 122, 191, 204, 205, 214, 219, 250, 267, 275, 297, 301, 323, 328, 358, 401, 411, 423, 425, 437, 468, 473, 494, 553, 559, 595, 669, 724, 734, 800, 825, 863, 885], "ζ = 1/2*": [87, 89, 123, 160, 161, 181, 210, 212, 218, 231, 235, 239, 266, 297, 298, 306, 310, 330, 382, 416, 424, 433, 440, 466, 468, 538, 557, 583, 590, 621, 688, 736, 801, 830, 875, 883], "ζ = 1": [75, 86, 129, 142, 177, 196, 196, 205, 230, 241, 252, 269, 292, 293, 310, 321, 323, 331, 353, 416, 418, 419, 433, 451, 468, 490, 541, 559, 569, 598, 686, 723, 777, 824, 880, 892]}, "(0, 0, ζ)": {"ζ = 0": [0, 0, 0, 82, 122, 191, 205, 214, 219, 250, 254, 264, 275, 297, 301, 315, 323, 359, 394, 401, 414, 425, 433, 437, 468, 494, 553, 559, 595, 599, 692, 724, 734, 825, 863, 904], "ζ = 1/2*": [59, 72, 113, 132, 147, 167, 204, 216, 222, 229, 252, 266, 289, 296, 305, 324, 325, 343, 370, 412, 416, 427, 435, 439, 469, 492, 547, 559, 580, 598, 689, 732, 754, 824, 863, 897], "ζ = 1": [75, 86, 129, 142, 177, 196, 196, 205, 230, 241, 252, 269, 292, 293, 310, 321, 323, 331, 353, 416, 418, 419, 433, 451, 468, 490, 541, 559, 569, 598, 686, 723, 777, 824, 880, 892]}}, "density_of_states": {"bin_width_cm-1": 50, "percent_of_modes": [0, 2, 7, 9, 11, 9, 10, 7, 10, 3, 5, 6, 4, 3, 3, 1, 5, 4, 1]}, "mean_frequency_cm-1": 408, "mean_frequency_by_element_cm-1": {"Mn": 270, "V": 354, "O": 457}, "debye_temperature_of_the_mean_frequency_K": 784, "widest_gap_cm-1": 0, "zero_point_energy_meV_per_atom": 76.0, "vibrational_free_energy_meV_per_atom": {"50 K": 76, "100 K": 75, "200 K": 68, "298 K": 55, "600 K": -21, "1000 K": -175}, "vibrational_entropy_J_per_K_mol_atoms": {"50 K": 0.6, "100 K": 3.1, "200 K": 10.0, "298 K": 16.3, "600 K": 30.7, "1000 K": 42.7}, "isochoric_heat_capacity_J_per_K_mol_atoms": {"50 K": 1.7, "100 K": 6.3, "200 K": 13.7, "298 K": 18.0, "600 K": 22.6, "1000 K": 24.1}, "isochoric_specific_heat_at_298_K_J_per_g_K": 0.634, "mean_on_site_force_constant_N_per_m": {"Mn": 312, "V": 541, "O": 241}, "rms_displacement_along_one_axis_at_298_K_Å": {"Mn": 0.07, "V": 0.063, "O": 0.08}, "rms_displacement_along_one_axis_at_0_K_Å": {"Mn": 0.039, "V": 0.037, "O": 0.055}, "rms_displacement_by_axis_at_298_K_Å": {"Mn": {"a": 0.055, "b": 0.057, "c": 0.091}, "V": {"a": 0.064, "b": 0.059, "c": 0.066}, "O": {"a": 0.071, "b": 0.075, "c": 0.091}}}, "structure": {"cell": {"a": 5.784, "b": 6.201, "c": 7.059}, "sites": [["Mn", "4c", 0.25, 0.25, 0.25], ["V", "4e", 0, 0.25, 0.7086], ["O", "8h", 0, 0.0487, 0.2395], ["O", "8i", 0.2338, 0.25, 0.5681]], "relaxed_in": "r²SCAN+U (U = 1.7 eV on Mn and 1 eV on V)", "starting_structure": "a calculated one from the Materials Project"}, "ground_state": {"method": "r²SCAN+U", "program": "dft", "energy_above_hull_meV_per_atom": 5, "magnetic_order": "antiferromagnetic"}, "notes_on_the_results": {"notes": ["The zone's boundary is listed only where a wave doubles the cell. The softest mode there has 41% of its kinetic energy on V, 39% on Mn and 21% on O.", "The spectrum has no gap wider than 6 cm⁻¹.", "The forces are those of its calculated antiferromagnetic order at 0 K."]}, "run_times": {"this_property": ["r²SCAN+U single point, 97 runs (spin-polarised): from 17 s (24 atoms, 108 k-points) to 1.9 min (48 atoms, 54 k-points) on 16 vCPUs (AMD EPYC), summing to 1.7 h.", "PBEsol+U single point, 4 runs (24 atoms, spin-polarised): from 10 s (24 k-points, light settings) to 17 s (32 k-points) on 4 vCPUs (AMD EPYC), summing to 50 s.", "PBEsol+U single point (24 atoms, 144 k-points, spin-polarised): 16 s on 16 vCPUs (AMD EPYC).", "PBEsol+U search for the lowest filling of the orbitals, 2 runs (24 atoms, 15 k-points, spin-polarised, light settings): 6 s each on 4 vCPUs (AMD EPYC).", "PBEsol+U relaxation (24 atoms, 32 k-points, spin-polarised, 6 steps): 23 s on 16 vCPUs (AMD EPYC).", "PBEsol+U single point with band energies, 2 runs (24 atoms, 144 k-points, spin-polarised): 13 s (bands at 10 k-points) and 24 s (bands at 87 k-points) on 16 vCPUs (AMD EPYC).", "PBEsol+U DFPT permittivity and Born charges with their ground state (24 atoms, 64 k-points, further k-points of its own for the field's response, spin-polarised): 90 s on 16 vCPUs (AMD EPYC).", "phonopy, phonon spectrum and thermal properties from given force constants (12 atoms): 21 s on 4 vCPUs (Intel Xeon).", "phonopy, phonon density of states from given force constants (12 atoms): 10 s on 4 vCPUs (Intel Xeon).", "phonopy, phonon dispersion from given force constants (12 atoms): 1 s on 4 vCPUs (Intel Xeon).", "Together these used 29 vCPU-hours."]}}